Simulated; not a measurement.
{"formula": "CoNi2Cu", "space_group": "Pmmm", "property": "magnetic ground state among collinear orders", "method": {"name": "r²SCAN", "program": "dft", "known_error": "On metals of V to Ni other than oxides and halides in our tests, it told rightly whether a magnet has a net moment or is an antiferromagnet in 82 of 96, made strong magnets' net moments 14% too large on average, and gave moments to 13 of 22 that have no magnetic order. Its competing phases and elements may have used any of our builds. Put on one zero, their energies agreed within 0.13 meV per atom in nine of ten, but about one magnetic run in fifty ended in another state."}, "notes": ["The moments are spins alone, and a site's is that within a sphere whose radius is about 0.4 of its atom's shortest bond.", "Moments that are too large can reverse the polarisation's sign, as they do in iron.", "r²SCAN puts the magnetic metals Cr, Fe and Co too low in energy beside many of their compounds, so one that has been made can seem unstable, most of all where that element is among its competing phases.", "In our tests r²SCAN made most magnetic metals' net moments too large, a few by over half. A weak moment can be several times too large, and even a large one may not be real."], "caution": "Some of these results are doubtful; see the notes after them.", "structure": {"cell": {"a": 2.482, "b": 3.48, "c": 5.001}, "sites": [["Co", "1a", 0, 0, 0], ["Ni", "2t", 0.5, 0.5, 0.2449], ["Cu", "1c", 0, 0, 0.5]], "relaxed_in": "r²SCAN", "starting_structure": "a calculated one from the Alexandria database"}, "values": {"magnetic_order": "ferromagnetic", "kind_of_order_is_decided_in_this_method": true, "net_moment_μB_per_formula_unit": 3.21, "magnetisation_T": 0.87, "site_moments_μB": {"Co": 2.06, "Ni": 0.69}, "spin_polarisation_at_fermi_level_percent": -58, "list_of_orders": [{"order": "parallel spins", "energy_meV_per_magnetic_atom": 0}, {"order": "spins opposed in none of the Co–Co pairs at 2.48 Å, none at 3.48 Å and half at 5.00 Å", "energy_meV_per_magnetic_atom": 12.0}, {"order": "spins opposed in none of the Co–Co pairs at 2.48 Å, none at 3.48 Å and all at 5.00 Å", "energy_meV_per_magnetic_atom": 24}, {"order": "spins opposed in half of the Co–Co pairs at 2.48 Å, none at 3.48 Å and none at 5.00 Å", "energy_meV_per_magnetic_atom": 75}, {"order": "spins opposed in all of the Co–Co pairs at 2.48 Å, none at 3.48 Å and all at 5.00 Å", "energy_meV_per_magnetic_atom": 111}]}, "ground_state": {"method": "r²SCAN", "program": "dft", "energy_above_hull_meV_per_atom": 55}, "notes_on_the_results": {"notes": ["By their coarse meshes of k-points, the list's energies can be several meV off.", "The polarisation is averaged over about 0.1 eV, and is negative since it favours the minority spin.", "Another structure of this formula, one from Alexandria in space group R-3m, lies 17 meV per atom below the crystal.", "This is the lowest state found from 12 collinear starts. The list's distances and energies, per Co or Ni atom, are from rougher runs with fewer k-points, on the structure relaxed from parallel spins. With the two compared states relaxed and with the full k-points, the best other state of short period (spins opposed in none of the pairs at 2.48 Å, none at 3.48 Å and all at 5.00 Å) lies 23 meV per Co or Ni atom higher. An order that turns over less often, as with two layers up and two down, or unevenly, as with one spin in four, lies closer to parallel spins, at +10.9 meV per Co or Ni atom with the full k-points, but isn't counted as the best other state. The list leaves out further states, from +86 up."]}}